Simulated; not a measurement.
{"formula": "Rh2(SO4)3", "space_group": "R-3", "property": "vacancy", "of": {"defect": "Rh vacancy", "charge": 0}, "method": {"name": "r²SCAN supercell, relaxed in a fixed cell", "program": "dft", "known_error": "In 25 pure metals the vacancy's energy was 0.3 eV from the measured one on average and up to 1.1 eV off, and five vacancies other than O's in compounds with a gap were 0.2 to 1.1 eV too low; no alloy or metallic compound was checked, and of magnetic compounds only two oxides, whose O vacancies were 0.3 and 0.9 eV too high."}, "notes": ["Only the neutral defect was calculated, though in a crystal with a gap a charged one may cost less.", "An element's sites are numbered in the order in which the structure lists them.", "The remaining notes are on the crystal's structure and ground state.", "In our tests on compounds of Rh, Ir, Pd, Pt or Au with oxygen or a halogen, the gap in r²SCAN was typically 30 to 50% narrower than HSE06's, which may itself be too wide."], "structure": {"cell": {"a": 8.128, "c": 22.187}, "sites": [["Rh", "6c", 0, 0, 0.1432], ["Rh", "6c", 0, 0, 0.346], ["S", "18f", 0.0021, 0.2933, 0.7495], ["O", "18f", 0.0021, 0.7873, 0.1909], ["O", "18f", 0.0529, 0.2163, 0.0869], ["O", "18f", 0.0976, 0.2357, 0.3999], ["O", "18f", 0.0963, 0.5279, 0.3701]], "relaxed_in": "r²SCAN", "starting_structure": "a calculated one from the Materials Cloud three-dimensional crystals database, as copied in the data set Massive Atomic Diversity"}, "values": {"formation_energy_with_its_atom_put_in_its_element_eV": null, "element_as": null, "change_of_net_moment_muB": null}, "ground_state": {"method": "r²SCAN", "program": "dft", "energy_above_hull_meV_per_atom": 0, "magnetic_order": "none"}, "notes_on_the_results": {"notes": ["Its energy isn't settled. It changes the moments of atoms over 5.0 Å away by up to 0.3 μB, so either its own holes or electrons have settled far from it, or the whole supercell has turned magnetic. In a supercell of 136 atoms that repeats every 11.9 Å, the calculation gave 4.61 eV for the vacancy on Rh1, against fcc Rh (space group Fm-3m). The cell's net moment changed by 2.99 μB. A lone vacancy's energy in this crystal may be very different, so nothing here counts as a value. A learned potential (PET-OMat) gave DFT its first guess. 12 further starting structures for DFT had a new bond between two of the vacancy's anions, or one anion moved into the empty site. Those gave no clearly lower form."]}, "run_times": {"this_property": ["The learned potential PET-OMat, relaxations of a supercell with a vacancy (135 atoms, 2 defect positions): 4.7 min on 16 vCPUs (AMD EPYC).", "r²SCAN relaxation in a fixed cell, 31 runs (4 k-points): from 37 s (135 atoms, 6 steps) to 5.6 min (135 atoms, spin-polarised, 11 steps) on 16 vCPUs (Intel Xeon), summing to 64 min.", "r²SCAN single point, 59 runs: from 10 s (34 atoms, 108 k-points) to 3.4 min (135 atoms, 3×3×3 k-mesh, spin-polarised) on 16 vCPUs (Intel Xeon), summing to 71 min.", "r²SCAN single point (34 atoms, 16 k-points): 9 s on 4 vCPUs (Intel Xeon).", "Together these used 37 vCPU-hours.", "Its runs, timed or not, include those on the perfect crystal, but not any shared ones behind its element's energy."]}}